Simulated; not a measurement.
{"formula": "TiRh", "space_group": "P4/mmm", "property": "altermagnetism and spin splitting", "method": {"name": "r²SCAN", "program": "dft", "known_error": "Its classing of a given order agreed with a second analysis for all 137 antiferromagnets in our tests, so it is as sure as the calculated order and structure."}, "notes": ["The remaining notes are on the crystal's structure and ground state.", "A real form can lie above another if it is made at high pressure or temperature. DFT can also misrank two forms, as r²SCAN puts rutile above anatase, and hcp Co above bcc."], "caution": "The crystal's structure or ground state is in some doubt; see the notes after the results.", "values": {"is_altermagnet": false, "largest_spin_moment_within_a_sphere_μB": 0.28}, "structure": {"cell": {"a": 2.945, "c": 3.395}, "sites": [["Ti", "1a", 0, 0, 0], ["Rh", "1d", 0.5, 0.5, 0.5]], "relaxed_in": "r²SCAN", "starting_structure": "a calculated one from the Materials Project"}, "ground_state": {"method": "r²SCAN", "program": "dft", "energy_above_hull_meV_per_atom": 24, "magnetic_order": "antiferromagnetic", "kind_of_order_is_decided_in_this_method": false}, "notes_on_the_results": {"notes": ["In the calculated order, spins are parallel out to 2.94 Å, and opposed in all of the Ti–Ti pairs at 3.40 Å and in none at 4.16 Å. The real crystal's pattern can be another.", "It isn't an altermagnet, since a translation takes one spin's atoms to the other's, which makes the two spins' bands the same at every k-point. None of the orders that were searched is one.", "The remaining notes are on the crystal's structure and ground state.", "The crystal lies 24 meV per atom above another structure of this formula, one built by analogy with a form of ZrRh, in space group Cmcm.", "The magnetic order is undecided, since the lowest states are too close to rank with confidence. DFT often gives a metal weak moments that the real one lacks, so this one's may not be real."]}}